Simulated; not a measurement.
{"formula": "TbMo2SbO9", "space_group": "C2/c", "property": "orbital make-up of the electronic states", "method": {"name": "r²SCAN, with Löwdin's projections of the states", "program": "our DFT code", "known_error": "In our tests on 61 crystals, our DFT code and VASP agreed within 0.05 eV on a centre and 1 point on a share nine times in ten, but another choice of orbitals often changes a share by 10 to 60% of itself, and typically moves a centre by 0.1 eV, or by 0.3 for an early metal's d and 0.7 for a metal's p."}, "notes": ["Our DFT code projects the states on free atoms' orbitals, made orthogonal by Löwdin's method, and our own script averages over energy, so counts and shares are approximate.", "A shell's centre is the mean energy of the middle 80% of its filled states, over all its element's atoms, and its marks are the means around their 10% and 90% points. Its count includes its share of the bonds, so a formally empty shell has one too.", "What a shell has below the lowest energy that is counted, as in the 2s bands of N, O and F, is left out, so its count can be short.", "Energies are from the valence-band top, and states are counted down to −12 eV, or −17 for Sb 5s. A shell may have gaps between its marks, so its centre is a mean and needn't be a level. Weight in a distant band can pull a mark far out, and the centre too.", "The shares of the highest filled and the lowest empty state are means over any states that are degenerate with them. Those within 0.3 eV can differ, since a flatter band nearby can outweigh that state.", "The rest of the states lies in shells that aren't named, such as most elements' outer s, or in no orbital, as between the atoms. Most metals' empty p shells aren't projected on, so their neighbours' counts and shares take in part of that weight.", "The d shell of Tb is wide enough to take in part of the neighbours' states, so its weight in the filled states can be too high.", "These states are calculated without spin–orbit coupling, which would split Sb 5p.", "The remaining notes are on the crystal's structure and ground state.", "Tb is calculated as trivalent, with its 4f electrons held in the core, so their moment and levels are left out. Its PAW file is pslibrary's, regenerated with an added f projector that was set by agreement with VASP.", "Tb's filled 4f level can really lie above the anions' bands, and narrow the gap greatly.", "The gap in r²SCAN is usually too narrow, unless a real 4f level lies inside it.", "The ground state's values with spin–orbit coupling are our DFT code's without it, plus the changes that VASP finds in r²SCAN, since our DFT code can't add it with our PAW files that hold 4f electrons in the core."], "structure": {"cell": {"a": 12.929, "b": 14.146, "c": 10.74, "beta": 123.87}, "sites": [["Tb", "4e", 0, 0.1256, 0.25], ["Tb", "4e", 0, 0.6715, 0.25], ["Mo", "8f", 0.1534, 0.1064, 0.0268], ["Mo", "8f", 0.2464, 0.1881, 0.6959], ["Sb", "8f", 0.1351, 0.4826, 0.5348], ["O", "8f", 0.0183, 0.4419, 0.601], ["O", "8f", 0.0805, 0.0147, 0.899], ["O", "8f", 0.0835, 0.2137, 0.935], ["O", "8f", 0.1183, 0.2623, 0.2735], ["O", "8f", 0.135, 0.0878, 0.176], ["O", "8f", 0.1403, 0.1646, 0.5055], ["O", "8f", 0.1788, 0.2689, 0.7547], ["O", "8f", 0.1877, 0.4085, 0.9234], ["O", "8f", 0.2124, 0.4225, 0.2007]], "relaxed_in": "r²SCAN", "starting_structure": "a calculated one from the Materials Project"}, "values": {"filled_shells": {"Tb 5d": {"electrons_per_atom": 1.1, "centre_eV": -3.44, "lower_mark_eV": -5.1, "upper_mark_eV": -1.6}, "Mo 4d": {"electrons_per_atom": 3.4, "centre_eV": -4.27, "lower_mark_eV": -5.1, "upper_mark_eV": -2.9}, "Sb 5s": {"electrons_per_atom": 1.5, "centre_eV": -5.6, "lower_mark_eV": -8.6, "upper_mark_eV": -0.3}, "Sb 5p": {"electrons_per_atom": 1.5, "centre_eV": -3.11, "lower_mark_eV": -5.4, "upper_mark_eV": -0.2}, "O 2p": {"electrons_per_atom": 4.8, "centre_eV": -2.6, "lower_mark_eV": -4.9, "upper_mark_eV": -0.9}}, "shares_within_0.3_eV_of_the_valence_band_top_percent": {"O 2p": 53, "Sb 5p": 22, "Sb 5s": 19, "Mo 4d": 2, "Tb 5d": 1, "the rest": 3}, "shares_within_0.3_eV_of_the_conduction_band_bottom_percent": {"Mo 4d": 53, "O 2p": 29, "Tb 5d": 7, "Sb 5p": 5, "the rest": 6}, "shares_of_the_highest_filled_state_percent": {"O 2p": 55, "Sb 5p": 22, "Sb 5s": 18, "Mo 4d": 2, "the rest": 3}, "shares_of_the_lowest_empty_state_percent": {"Mo 4d": 52, "O 2p": 24, "Sb 5p": 8, "Tb 5d": 8, "the rest": 7}}, "ground_state": {"method": "r²SCAN", "program": "our DFT code", "energy_above_hull_meV_per_atom": 0, "magnetic_order_without_4f_moments": "none"}, "run_times": {"this_property": ["Our DFT code, r²SCAN single point with density of states (52 atoms, 3×3×3 k-mesh, 7×7×7 k-mesh for the density of states): 4.9 min on 16 vCPUs (Intel Xeon)."]}}